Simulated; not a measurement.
{"material": "amorphous Ni₆₁Ir₃₄Ca₅", "family": "amorphous metals", "design": {"base": "Ni", "second": "Ir", "second_percent": 34, "third": "Ca", "third_percent": 5, "fourth": null, "fourth_percent": 0}, "nominal_atomic_percent": {"Ca": 5.0, "Ir": 34.0, "Ni": 61.0}, "method": "One cell of this glass, which learned potentials quenched from the melt and DFT then relaxed. One cell's values scatter about the glass's. So fast a quench leaves more disorder than a real glass has, and the composition may really crystallise or unmix. VASP then calculated the cells in r²SCAN at one k-point, without spin. A cell counts as relaxed if no force is over 0.15 eV/Å. For the moduli, our DFT code relaxed the atoms of this cell further, to a tolerance of 0.01 eV/Å, in r²SCAN at one k-point, at VASP's volume and with spin treated as in VASP. No atom moved by more than 0.02 Å. Our DFT code then relaxed the atoms again under each of six strains, at ±1%. A cell gives no moduli if an atom then moves by over 0.15 Å. One k-point is coarse for a metal, so a finer mesh could move the moduli either way. The moduli are Voigt's averages, an upper bound. Neighbours are counted within the mean of their solid-angle shells, and their means are over the atoms. The mean bond length averages each kind of bond's median. The formation energy is from the elements' crystals and molecules, whose runs had their own cutoff and k-meshes, with no correction.", "check_against_measurements": {"summary": "Against measurements on amorphous metals, this method's mean error, and its root-mean-square error in a change, were: density 3% high and 9% (31 cases); Young's modulus 9% low and 17% (58 cases, and 2 with no value). Over amorphous materials of all sorts, they were 1% high and 2% for 50 bond lengths, and 1% high and 13% for 53 coordination numbers. No formation energy or thermal conductivity was compared. Magnetisations were compared almost only for alloys rich in Fe, Co and Ni. The spins start parallel, so a dilute alloy can keep a moment here and really be no ferromagnet, as Co₄₅Y₅₅ did, with 0.12 T. Moduli for which DFT relaxed the atoms under strain, as here, weren't compared with measurements. In those that were, a learned potential proposed how the atoms shift, which relaxes them less fully, and so gives stiffer values. So this record's method is probably further below measured moduli, on average, than that comparison shows.", "properties": {"density": {"bar": "missed, with an error in a change of 9%, against a bar of 5.5% and 80% for predicting no change", "least_change_taken_as_resolved": "10%"}, "Young's modulus": {"bar": "unchecked", "least_change_taken_as_resolved": "22%"}}}, "atoms_in_the_cell": {"Ca": 5, "Ir": 34, "Ni": 61}, "density_g_per_cm3": 13.257, "youngs_modulus_gpa": 130.728, "mean_coordination": 11.82, "mean_bond_length_angstrom": 2.603, "formation_energy_ev_per_atom": 0.128, "bulk_modulus_gpa": 212.169, "shear_modulus_gpa": 46.779, "failures": [], "structure_from_the_learned_potential": {"cubic_cell_side_angstrom": 10.878, "positions_angstrom": {"Ca": [[3.364, 7.861, 7.641], [2.356, 3.984, 0.963], [10.098, 5.625, 9.564], [1.299, 1.573, 3.312], [4.451, 1.871, 2.258]], "Ir": [[9.696, 1.585, 1.493], [2.334, 6.661, 10.316], [7.421, 5.766, 10.605], [5.323, 9.422, 5.915], [5.401, 6.628, 9.273], [5.043, 4.877, 3.187], [6.328, 3.621, 9.392], [0.648, 6.357, 1.331], [9.586, 3.264, 3.624], [7.753, 7.817, 8.576], [4.461, 8.126, 2.318], [0.75, 9.842, 7.869], [7.914, 7.17, 3.897], [6.017, 7.113, 6.789], [10.698, 2.633, 10.175], [6.015, 4.01, 1.056], [9.004, 6.311, 1.713], [7.617, 0.189, 2.3], [3.001, 3.771, 4.216], [0.583, 3.707, 5.394], [9.955, 10.606, 3.361], [3.915, 10.268, 3.937], [10.281, 4.118, 1.333], [4.495, 2.41, 7.8], [2.57, 0.545, 8.561], [0.011, 5.923, 6.666], [3.833, 4.663, 9.523], [9.908, 8.419, 4.781], [9.928, 1.605, 5.538], [6.744, 5.119, 5.335], [1.554, 9.46, 3.534], [3.653, 1.5, 5.368], [0.243, 8.49, 10.608], [2.053, 2.913, 9.017]], "Ni": [[8.268, 3.337, 0.124], [6.447, 6.573, 1.996], [5.531, 7.216, 4.31], [8.202, 1.338, 7.231], [7.691, 8.722, 5.838], [6.37, 8.021, 0.161], [7.644, 4.74, 3.063], [4.65, 10.751, 7.765], [9.827, 5.679, 4.29], [7.19, 10.127, 7.687], [5.269, 3.227, 5.121], [1.476, 1.645, 6.534], [7.233, 10.167, 10.381], [0.777, 10.483, 1.392], [1.146, 8.136, 5.979], [4.437, 6.047, 0.764], [0.901, 7.474, 8.453], [4.474, 10.876, 10.28], [0.492, 10.494, 5.468], [5.625, 10.064, 1.341], [3.242, 7.943, 4.659], [2.732, 10.158, 6.172], [2.926, 6.167, 2.879], [0.069, 3.58, 7.767], [1.807, 5.297, 8.262], [0.227, 0.169, 10.051], [2.28, 9.694, 10.195], [9.318, 9.706, 9.076], [1.973, 5.847, 5.307], [2.807, 3.828, 6.669], [7.99, 0.057, 4.876], [7.582, 2.533, 4.846], [7.504, 5.339, 8.039], [8.788, 7.949, 10.753], [10.341, 8.428, 2.199], [3.21, 10.322, 1.523], [6.416, 1.17, 8.886], [9.393, 10.274, 6.674], [10.442, 1.223, 8.022], [8.556, 6.495, 6.28], [2.246, 1.19, 0.1], [9.85, 8.086, 7.342], [9.356, 10.14, 0.677], [9.043, 4.048, 6.226], [6.368, 9.365, 3.65], [5.95, 0.88, 4.025], [7.82, 8.664, 1.923], [6.85, 3.217, 7.013], [0.877, 7.121, 3.699], [4.211, 5.679, 5.457], [7.445, 2.543, 2.405], [5.587, 9.071, 9.009], [6.067, 1.041, 6.305], [5.088, 4.839, 7.404], [4.09, 8.39, 10.743], [4.37, 2.385, 10.358], [2.154, 8.229, 1.43], [0.912, 4.729, 3.208], [8.718, 3.19, 8.615], [8.726, 1.084, 9.886], [6.56, 1.504, 0.367]]}}, "structure_relaxed_by_dft": {"cubic_cell_side_angstrom": 10.892, "positions_angstrom": {"Ca": [[3.362, 7.787, 7.644], [2.335, 3.948, 0.982], [10.097, 5.634, 9.546], [1.349, 1.555, 3.31], [4.507, 1.832, 2.279]], "Ir": [[9.765, 1.591, 1.477], [2.275, 6.648, 10.346], [7.484, 5.733, 10.686], [5.34, 9.477, 5.993], [5.519, 6.538, 9.286], [5.069, 4.812, 3.197], [6.254, 3.744, 9.402], [0.616, 6.35, 1.321], [9.598, 3.233, 3.615], [7.805, 7.877, 8.552], [4.45, 8.15, 2.279], [0.795, 9.824, 7.931], [7.935, 7.197, 3.926], [6.042, 7.156, 6.787], [10.663, 2.656, 10.146], [5.97, 3.975, 1.047], [9.018, 6.399, 1.759], [7.658, 0.204, 2.385], [2.992, 3.803, 4.208], [0.565, 3.732, 5.36], [9.992, 10.696, 3.424], [3.921, 10.233, 3.964], [10.212, 4.14, 1.317], [4.465, 2.419, 7.789], [2.579, 0.551, 8.606], [10.879, 5.913, 6.667], [3.764, 4.701, 9.527], [9.956, 8.488, 4.749], [9.985, 1.603, 5.535], [6.743, 5.13, 5.345], [1.506, 9.458, 3.581], [3.645, 1.489, 5.301], [0.23, 8.518, 10.602], [2.012, 2.914, 9.062]], "Ni": [[8.225, 3.282, 0.055], [6.439, 6.576, 2.018], [5.53, 7.183, 4.272], [8.239, 1.389, 7.17], [7.714, 8.774, 5.848], [6.356, 8.007, 0.162], [7.673, 4.759, 3.069], [4.706, 10.812, 7.867], [9.851, 5.652, 4.269], [7.206, 10.204, 7.72], [5.185, 3.285, 5.275], [1.511, 1.686, 6.551], [7.224, 10.127, 10.317], [0.785, 10.474, 1.401], [1.157, 8.152, 5.993], [4.431, 6.042, 0.754], [0.894, 7.45, 8.453], [4.508, 10.837, 10.298], [0.537, 10.529, 5.552], [5.677, 10.086, 1.346], [3.242, 7.948, 4.671], [2.778, 10.183, 6.233], [2.966, 6.167, 2.897], [0.046, 3.577, 7.741], [1.771, 5.295, 8.275], [0.241, 0.2, 10.097], [2.299, 9.678, 10.223], [9.372, 9.715, 9.086], [1.976, 5.852, 5.344], [2.779, 3.841, 6.673], [8.018, 0.108, 4.919], [7.536, 2.595, 4.82], [7.533, 5.371, 8.037], [8.771, 7.98, 10.76], [10.354, 8.48, 2.194], [3.258, 10.31, 1.532], [6.474, 1.314, 8.88], [9.415, 10.302, 6.712], [10.488, 1.22, 8.024], [8.569, 6.539, 6.277], [2.297, 1.139, 0.12], [9.905, 8.111, 7.32], [9.325, 10.186, 0.661], [9.031, 4.066, 6.199], [6.335, 9.345, 3.676], [5.949, 0.802, 4.081], [7.806, 8.701, 1.926], [6.851, 3.247, 7.051], [0.888, 7.102, 3.698], [4.23, 5.709, 5.462], [7.505, 2.569, 2.336], [5.588, 8.975, 8.93], [6.05, 1.069, 6.327], [5.068, 4.852, 7.403], [4.086, 8.3, 10.687], [4.383, 2.373, 10.34], [2.116, 8.257, 1.454], [0.905, 4.738, 3.189], [8.706, 3.188, 8.599], [8.742, 1.054, 9.868], [6.596, 1.41, 0.365]]}}, "run_times": ["tight r²SCAN relaxation in our DFT code, 6 runs (100 atoms): 37 to 60 s each on 16 vCPUs (AMD EPYC, Intel Xeon).", "r²SCAN relaxations in our DFT code at a strain of each sign, 17 runs (100 atoms): 73 to 359 s each on 16 vCPUs (AMD EPYC, Intel Xeon)."]}